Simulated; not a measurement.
{"formula": "RbCrCl3", "space_group": "C2/c", "property": "effective masses", "method": {"name": "r²SCAN+U+rVV10 without spin–orbit coupling or phonons, as the bare bands' conductivity masses, averaged over each edge's carriers at 300 K", "program": "The DFT code and BoltzTraP2 26.3.1"}, "notes": ["A carrier's mass is the harmonic mean over directions.", "The distance to the next band is the least at one k-point, among the states within 0.1 eV of the edge.", "A density-of-states mass is that of one band with both spins which would hold as many carriers.", "The moments are held in their order, which a real crystal may have lost at 300 K. Another order, even of nearly the same energy, can halve or double a heavy mass.", "Values are capped at 50 mₑ. A heavier mass is only rough, and the interpolation's noise can make it far too light.", "These masses can depend strongly on the U, and with the same U two codes differed by a quarter in one of our tests. Real carriers in such a crystal may hop as small polarons, which are left out.", "Coordinates of k are in the reciprocal axes of the conventional cell.", "The remaining notes are on the crystal's structure and ground state.", "In our tests on five chlorides and bromides, the gap in r²SCAN with a U was up to 1.5 eV too narrow.", "r²SCAN+U+rVV10 can choose the wrong magnetic order, or give one to a crystal that really has none."], "caution": "Some of these results are doubtful; see the notes after them.", "structure": {"cell": {"a": 12.089, "b": 6.941, "c": 12.392, "beta": 93.18}, "sites": [["Rb", "8f", 0.166, 0.4816, 0.3712], ["Cr", "4a", 0, 0, 0], ["Cr", "4e", 0, 0.9653, 0.25], ["Cl", "8f", 0.0789, 0.2137, 0.1399], ["Cl", "8f", 0.0842, 0.2738, 0.6428], ["Cl", "8f", 0.1674, 0.0145, 0.9073]], "relaxed_in": "r²SCAN+U+rVV10 (U = 1 eV on Cr)", "starting_structure": "a calculated one from the Materials Project"}, "values": {"electron_mass_mₑ": 6.3, "electron_masses_by_direction_mₑ": {"along b": 3.5, "along a": 5.3, "normal to the ab plane": "over 50"}, "electron_density_of_states_mass_mₑ": 8.4, "effective_density_of_conduction_states_at_300_K_per_cm3": 6.1e+20, "conduction_bottom_at": "zone-boundary point k = (1, 0, −0.5)", "distance_to_the_next_conduction_band_of_its_spin_eV": 0.0, "distance_to_the_conduction_bottom_of_the_other_spin_eV": 0.02, "hole_mass_mₑ": 12, "hole_masses_by_direction_mₑ": {"at 2° from the normal to the bc plane": 6.2, "along b": 16, "at 2° from c": 49}, "hole_density_of_states_mass_mₑ": 7.6, "effective_density_of_valence_states_at_300_K_per_cm3": 5.3e+20, "valence_top_at": "Γ", "distance_to_the_next_valence_band_of_its_spin_eV": 0.0, "distance_to_the_valence_top_of_the_other_spin_eV": 0.07}, "ground_state": {"method": "r²SCAN+U+rVV10", "program": "dft", "energy_above_hull_meV_per_atom": 0, "magnetic_order": "ferrimagnetic"}, "notes_on_the_results": {"notes": ["Electrons, whose edge lies at the zone-boundary point k = (1, 0, −0.5): 3.53 mₑ along b, 5.31 along a and 320 normal to the ab plane, with a harmonic mean of 6.33. Their density-of-states mass, that of one band with both spins which would hold as many carriers as all their valleys do, is 8.36 mₑ. Two bands of one spin meet at the edge. The other spin's edge lies about 0.02 eV higher.", "The gap of these bands, 1.56 eV, is well under HSE06's, 3.23, but HSE06 can overstate the gaps of such compounds, so either may be the nearer.", "The remaining notes are on the crystal's structure and ground state.", "Its opposed Cr moments are equal, as in an antiferromagnet, and it counts as ferrimagnetic only because no symmetry relates their sites."], "on_the_method": {"known_error": "We have no test on magnets or on bands as narrow as its electrons' and holes', whose masses depend strongly on the functional and the U, and whose real carriers often hop as small polarons."}}, "run_times": {"this_property": ["r²SCAN+U+rVV10 single point with band energies, 6 runs (20 atoms, 100 k-points, spin-polarised): from 21 s (bands at 1 k-point) to 1.8 min (bands at 245 k-points) on 16 vCPUs (AMD EPYC), summing to 6.8 min.", "BoltzTraP2, band interpolation and Boltzmann transport (20 atoms, 8 bands, 317 irreducible k-points): 4 s on 4 vCPUs (Intel Xeon).", "Together these used 1.8 vCPU-hours."]}}